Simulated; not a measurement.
{"formula": "Sr4Ta2O9", "space_group": "P6_3/m", "property": "surface energy and band edges", "of": {"face": "(1 0 -1 2)", "termination": "O, with O (out of 3 O) at 0.80 Å, half a plane of Sr at 0.91 Å, 2 O (out of 3 O) at 1.11 Å, Sr at 1.37 Å, Ta at 1.52 Å and O at 2.42 Å beneath it as cut"}, "method": {"name": "r²SCAN on a slab", "program": "dft"}, "notes": ["The cut isn't flat, but goes round some atoms.", "The cut breaks 18.2 Sr–O (2.46 to 2.97 Å) bonds per nm², for the two new faces together.", "The slab is bare and stoichiometric. A learned potential (PET-OMat) chose its cut and starting positions, from which r²SCAN relaxed it, with its middle held.", "The values leave out spin–orbit coupling.", "The remaining notes are on the crystal's structure and ground state.", "In a wide-gap oxide of Ti, V, Nb, Ta, Mo or W, the gap in r²SCAN is typically 0 to 15% below the measured edge of absorption, by our tests."], "caution": "Some of these results are doubtful; see the notes after them.", "values": {"surface_energy_J_per_m2": null, "ionisation_energy_eV": null, "electron_affinity_eV": null}, "structure": {"cell": {"a": 5.885, "c": 15.69}, "sites": [["Sr", "2a", 0, 0, 0.25], ["Sr", "2b", 0, 0, 0], ["Sr", "4f", "1/3", "2/3", 0.1375], ["Ta", "4f", "1/3", "2/3", 0.6548], ["O", "6h", 0.4495, 0.04, 0.25], ["O", "12i", 0.0823, 0.3506, 0.6029]], "relaxed_in": "r²SCAN", "starting_structure": "a calculated one from the Alexandria database", "slab": {"atoms": 150, "thickness_A": 21.4, "surface_cell": {"a": 5.89, "b": 18.71, "gamma": 90.0}}}, "ground_state": {"method": "r²SCAN", "program": "dft", "energy_above_hull_meV_per_atom": 7, "magnetic_order": "none"}, "notes_on_the_results": {"notes": ["More than 3.5 Å below the face, neighbouring atoms move 0.9 Å against each other as the slab relaxes, so it may no longer be a piece of this crystal. So its figures are unreliable, and none is given as a value.", "The remaining notes are on the crystal's structure and ground state.", "The crystal lies 7 meV per atom above another structure of this formula, one from Alexandria in space group P2_1/c."], "on_the_method": {"known_error": "None applies, since it gives no value."}}, "run_times": {"this_property": ["The learned potential PET-OMat, first guess at the structure, which DFT may not use (30 atoms): 11 s on 4 vCPUs (Intel Xeon).", "The learned potential PET-OMat, screening and relaxations of candidate slabs, 5 runs: from 2.7 min (at most 128 atoms, 1 face) to 14 min (at most 128 atoms, 10 faces) on 16 vCPUs (AMD EPYC), summing to 41 min.", "r²SCAN relaxation in a fixed cell, 7 runs (cell with vacuum): from 35 s (60 atoms, 6 k-points, 7 steps) to 2.4 min (150 atoms, 3 k-points, 12 steps) on 16 vCPUs (AMD EPYC), summing to 9.5 min.", "r²SCAN single point, 12 runs: from 15 s (60 atoms, 16 k-points) to 15 min (150 atoms, 40 k-points, cell with vacuum) on 16 vCPUs (AMD EPYC), summing to 29 min.", "r²SCAN single point, 3 runs (30 atoms): from 29 s to 34 s (both of those: 40 k-points) on 4 vCPUs (AMD EPYC), summing to 96 s.", "r²SCAN single point with band energies, 3 runs (8 k-points, cell with vacuum): from 2.5 min (120 atoms, bands at 22 k-points) to 4.4 min (150 atoms, bands at 14 k-points) on 16 vCPUs (AMD EPYC), summing to 10 min.", "r²SCAN single point with band energies (30 atoms, 32 k-points, bands at 1 k-point): 14 s on 4 vCPUs (AMD EPYC).", "HSE06 single point with band energies (30 atoms, 32 k-points, bands at 2 k-points): 47 s on 16 vCPUs (AMD EPYC).", "HSE06 single point (90 atoms, 3 k-points, cell with vacuum): 2.0 min on 16 vCPUs (AMD EPYC).", "Together these used 25 vCPU-hours.", "These runs were for 5 cuts of its faces together."]}}